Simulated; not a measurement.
{"formula": "LaPdZn2", "space_group": "Cmcm", "property": "relaxed structure and formation energy", "method": {"name": "r²SCAN", "program": "dft", "known_error": "On alloys and other crystals with few anions or none in our tests, it missed measured formation enthalpies by 0.05 eV per atom and volumes by 1.5% on average. Its competing phases and elements may have used one too. Put on one zero, their energies agreed within 0.13 meV per atom in nine of ten, but about one magnetic run in fifty ended in another state."}, "notes": ["A learned potential took the relaxation's first steps, and DFT finished it. No distortion of lower symmetry was looked for, except any that an order of spins or orbitals brings, so the crystal may be unstable against one.", "The hull is built from a list of measured and predicted phases of these elements, in the same method. Most of those were relaxed by a learned potential and then loosely by DFT, which in a few left the potential's cell as it was.", "In our tests the cohesive energies of 22 transition metals missed by 0.4 eV per atom on average, and a compound carries its elements' errors in proportion.", "The states at the Fermi level are averaged over about 0.1 eV.", "Our list of phases has no other structure of this formula, so none was compared."], "structure": {"cell": {"a": 4.358, "b": 9.969, "c": 7.329}, "sites": [["La", "4c", 0, 0.07, 0.25], ["Pd", "4c", 0, 0.7882, 0.25], ["Zn", "8f", 0, 0.3553, 0.0593]], "relaxed_in": "r²SCAN", "before_relaxation": {"source": "a calculated one from the Open Quantum Materials Database", "space_group": "Cmcm", "cell": {"a": 4.409, "b": 9.995, "c": 7.317}, "sites": [["La", "4c", 0, 0.0744, 0.25], ["Pd", "4c", 0, 0.7894, 0.25], ["Zn", "8f", 0, 0.361, 0.0592]]}}, "values": {"formation_energy_eV_per_atom": -0.619, "energy_above_hull_meV_per_atom": 0, "cohesive_energy_eV_per_atom": 3.36, "band_gap_eV": 0.0, "states_at_fermi_level_per_eV_per_atom": 0.45, "unenhanced_sommerfeld_coefficient_mJ_per_K2_per_mol_of_atoms": 1.06, "density_g_per_cm3": 7.85, "volume_Å3_per_atom": 19.9, "magnetic_order": "none", "dimensions_of_bonding": 3, "is_polar": false, "nearest_neighbours_Å": {"Pd–Zn": 2.67, "La–Pd": 2.81}, "neighbours": {"La": "3 Pd (1 at 2.81 and 2 at 3.08 Å), 10 Zn (2 at 3.17, 4 at 3.23 and 4 at 3.36 Å) and 2 La at 3.92 Å", "Pd": "6 Zn (4 at 2.67 and 2 at 2.68 Å) and 3 La (1 at 2.81 and 2 at 3.08 Å)", "Zn": "3 Pd (2 at 2.67 and 1 at 2.68 Å), 4 Zn (1 at 2.80, 1 at 3.01 and 2 at 3.15 Å) and 5 La (1 at 3.17, 2 at 3.23 and 2 at 3.36 Å)"}, "lowest_mixture_of_other_formulas": [{"formula": "La3Pd4Zn4", "space_group": "Immm", "share_of_atoms": 0.688, "formation_energy_eV_per_atom": -0.721, "structure_is_from": "the Materials Project"}, {"formula": "LaZn4", "space_group": "Cmcm", "share_of_atoms": 0.312, "formation_energy_eV_per_atom": -0.372, "structure_is_from": "the Materials Project"}], "energy_above_that_mixture_meV_per_atom": -6}, "notes_on_the_results": {"notes": ["The formation energy is relative to double hcp La, fcc Pd (ferromagnetic in r²SCAN, unlike the real metal; the moments lower it by about 10 meV per atom) and hcp Zn.", "The relaxed crystal is itself among the listed phases, one built by analogy with a form of LaMg₂Pd.", "No lower state came from starting with parallel or opposed spins."]}, "run_times": {"relaxation_and_ground_state": ["The learned potential PET-MAD, first guess at the structure, which DFT may not use (8 atoms): 15 s on 4 vCPUs (Intel Xeon).", "r²SCAN single point, 9 runs (8 atoms): from 11 s (240 k-points, light settings) to 25 s (240 k-points, spin-polarised, light settings) on 4 vCPUs (AMD EPYC), summing to 2.6 min.", "r²SCAN single point, 4 runs (16 atoms, spin-polarised, light settings): from 14 s (120 k-points) to 21 s (150 k-points) on 16 vCPUs (AMD EPYC), summing to 72 s.", "r²SCAN relaxation, 2 runs (8 atoms): 11 s (240 k-points, 5 steps) and 21 s (600 k-points, 6 steps) on 16 vCPUs (AMD EPYC).", "r²SCAN single point with band energies (8 atoms, 288 k-points, bands at 244 k-points): 13 s on 16 vCPUs (AMD EPYC).", "Together these used 43 vCPU-minutes."]}}